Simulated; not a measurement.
{"formula": "SnNbSe2", "space_group": "P6_3/mmc", "property": "surface energy and work function", "of": {"face": "(1 0 -1 1)", "terminations": ["Sn, with Se at 0.47 Å beneath it as cut", "Se, with Se at 0.53 Å and Nb at 0.76 Å beneath it as cut"]}, "method": {"name": "r²SCAN on a slab", "program": "dft", "known_error": "In our r²SCAN tests, work functions were 0.2 eV too low on average and up to 0.7 (37 faces of 16 crystals), and five elements' mean surface energies within 21% of measurement; compounds' are untested."}, "notes": ["The surface stress is rough: in our test on one face of a metal, it went from 0.8 to 1.9 N/m with the mesh and the thickness.", "The cut breaks 6.2 Nb–Nb (3.45 Å), 6.2 Nb–Se (2.59 Å) and 1.6 Sn–Se (2.93 Å) bonds per nm², besides 6.2 Sn–Sn (3.45 Å) contacts, for the two new faces together.", "The slab's two sides differ, so its energy and stress are their means, and any pair of numbers is in the order of the terminations.", "The slab is bare and stoichiometric. A learned potential (PET-OMat) chose its cut and starting positions, from which r²SCAN relaxed it, with its middle held. A reconstruction may have been missed, and no other thickness was tried.", "The values leave out spin–orbit coupling."], "structure": {"cell": {"a": 3.455, "c": 18.344}, "sites": [["Sn", "2a", 0, 0, 0], ["Nb", "2c", "1/3", "2/3", 0.25], ["Se", "4e", 0, 0, 0.1597]], "relaxed_in": "r²SCAN", "starting_structure": "a calculated one from the Alexandria database", "slab": {"atoms": 32, "thickness_A": 11.8, "surface_cell": {"a": 3.45, "b": 18.67, "gamma": 84.7}}}, "values": {"mean_surface_energy_J_per_m2": 0.84, "work_function_eV": [4.33, 4.61], "mean_tensile_surface_stress_averaged_over_directions_N_per_m": -0.2, "outer_atoms_move_out_from_slab_middle_A": [{"Sn": -0.59}, {"Se": 0.07}]}, "ground_state": {"method": "r²SCAN", "program": "dft", "energy_above_hull_meV_per_atom": 23, "magnetic_order": "none"}, "notes_on_the_results": {"notes": ["Another cut of this face gives 0.7 J/m², as the mean of its two sides.", "Another cut of this face gives 0.83 J/m²."]}, "run_times": {"this_property": ["The learned potential PET-OMat, first guess at the structure, which DFT may not use (8 atoms): 8 s on 4 vCPUs (AMD EPYC).", "The learned potential PET-OMat, screening and relaxations of candidate slabs, 3 runs (at most 112 atoms): from 74 s (1 face) to 6.5 min (13 faces) on 16 vCPUs, summing to 9.2 min.", "r²SCAN relaxation in a fixed cell (8 atoms, 121 k-points, cell with vacuum, 4 steps): 37 s on 4 vCPUs (Intel Xeon).", "r²SCAN relaxation in a fixed cell, 4 runs (cell with vacuum): from 75 s (32 atoms, 22 k-points, 7 steps) to 12 min (64 atoms, 12 k-points, 14 steps) on 16 vCPUs, summing to 18 min.", "r²SCAN single point, 4 runs (8 atoms): from 50 s (1,024 k-points) to 2.0 min (1,056 k-points) on 4 vCPUs (Intel Xeon), summing to 5.1 min.", "r²SCAN single point, 6 runs: from 34 s (32 atoms, 48 k-points, cell with vacuum) to 3.5 min (64 atoms, 24 k-points, cell with vacuum) on 16 vCPUs, summing to 11 min.", "Together these used 11 vCPU-hours.", "These runs were for 5 cuts of its faces together."]}}